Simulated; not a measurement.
{"title": "A matched pair for the selective deposition of HfO₂: Hf(NMe₂)₄, with SiMe₃(NMe₂) as the inhibitor, on Rh(111) and on HfO₂", "precursor": "Hf(NMe₂)₄ [tetrakis(dimethylamido)hafnium]", "inhibitor": "SiMe₃(NMe₂) [(dimethylamino)trimethylsilane]", "co-reactant": "H₂O [water]", "series": ["Selective deposition: Hf(NMe₂)₄ [tetrakis(dimethylamido)hafnium], after SiMe₃(NMe₂) [(dimethylamino)trimethylsilane], on two surfaces. The first is each member in turn, and the second is amorphous HfO₂ with 6.7 OH per nm²"], "method": "Plane-wave PAW DFT, on periodic slabs. Learned potentials quenched any glass and proposed the poses and paths, and r²SCAN+rVV10 refined the lowest, so it gives the structures, bond lengths and charges. The other functionals' energies are single points on those structures, with hybrids only where the slab has a gap. A lower pose or path may exist, and only a few sorts of first reaction were searched. On a layer those were up to three sorts at what is left of the surface, and one attack on the inhibitor.", "known_errors": "Such calculations failed our test of whether they predict a measured selectivity. A kinetic rule, which we fixed beforehand, turned their energies into a call of growth on one surface, on the other, or with no selectivity. It was right for 22 of 50 published cases (44%), where always saying “no selectivity” is right for 25. Of the 25 selective cases it got 6 and had 3 backwards, and it called 9 of the other 25 selective. Where all the functionals agreed it was right for 19 of 38. On 24 further cases it got 11, as does that same guess. This tests the slabs, the energies and that rule together, and says nothing of any one energy's accuracy. The simpler comparisons of rates that are given here weren't tested themselves, and neither they nor the methods' agreement should be read as a forecast of whether or where a film grows. Each surface is one small, ideal patch, which is taken to stay as it is. A rate is that of the most reactive site that was found, however scarce, so a face with few such sites can seem as reactive as one with many. Steps, grain boundaries, dirt, later reactions, the precursor's decomposition in the gas and the growth of nuclei are left out, so a ratio of first steps' rates isn't a film's selectivity. This method's transition states missed our check against measurements: r²SCAN+rVV10 put 18 of 19, mostly of small molecules on silicon and metals, lower against the gas than experiments do, and was off by 0.38 eV on average (76% of their mean size, or 3.7 decades in a rate at 250 °C), and rev-vdW-DF2 by 0.30 eV (59%). A second check judged r²SCAN+rVV10's mean errors by pass marks that we fixed beforehand. Its measurements are mostly of small molecules, and its desorptions mostly of weakly bound ones, near 200 K. The 55 free-energy barriers to desorption from metals were 22% off, mostly too high, which passes, but is no better than guessing one value for all (rev-vdW-DF2 was 30% off, mostly too low, and misses). Without Au and Ag r²SCAN+rVV10's error is 32%, which would miss. The 31 on bare oxides and graphite were 18% off, which passes (rev-vdW-DF2 was 29% off, and misses). The 20 prefactors of desorption were 1.5 decades off, mostly too high, which only just passes, but is no better than guessing one value for all. The 16 free-energy barriers to a first reaction on metals were 26% off, mostly too low, which misses (rev-vdW-DF2 was 26% off, mostly too low, and misses). The 14 free-energy barriers to a layer's decomposition on metals were 51% off, mostly too high, which misses, and is no better than guessing one value for all (rev-vdW-DF2 was 50% off, and misses). The worst was four times too high, in a perfect layer that left its fragments no free site, and 3 more layers gave no value. The 10 chances that a precursor reacts at a collision were 4.2 decades off, too high in 8, which misses, and is no better than guessing one value for all (rev-vdW-DF2 was 4.0 decades off, too high in 8, and misses). About half of those references are our estimates from the dose that saturates a face, whereas the calculation is for its best site. The 12 chances that H₂ or CH₄ reacts at a collision with a metal were 1.6 decades off, too high in 12, which passes (rev-vdW-DF2 was 1.0 decades off, too high in 10, and passes). The 43 full layers' densities were 27% off, which misses. On metals the outcome was right for 42 of 43 molecules that react on heating, and 18 of 27 that leave whole, which misses. Another 5 of its slowest cases hadn't ended. No rate was checked for a precursor of Mo, Ru or Hf, on a native oxide, or for any precursor on a layer.", "definitions": "Energies are electronic ones, in eV, with no zero-point term. A binding energy, a top and a reaction energy count from the surface and the molecule apart, and are negative where they lie lower. A reaction's top is its highest saddle, or what stands in for one, and its products may lie higher still. Its barrier is that top above the whole molecule's bound state, as it's given. No barrier was searched between that state and the gas or a path's start, so the desorption barrier is taken as the binding's size. A reaction's values are those of the site where its path was followed, and its product may lie lower at another. A table of the fastest reaction's rates takes each method's own fastest at each temperature. But on a layer each reaction's way in from the gas was followed too, and gives the top where it's the harder step. A layer's loss counts from the intact layer, with any co-reactant apart. It's that of one of the better-held molecules, so a weaker one may go sooner, and the last ones later. A method that has no value for it is given r²SCAN+rVV10's in the fates. Those and the uptakes are a freshly dosed layer's, before any co-reactant. A star marks what is bound to the surface, and ·H a molecule or ligand that has taken up a hydrogen.", "rates": {"about": "Rates are by transition-state theory, from each named method's energies on r²SCAN+rVV10's structures, with a value for each temperature. The spread is the range of the methods' logarithms. rev-vdW-DF2 and optB88-vdW are close kin, so their agreement shows little. Gases are ideal, with their translation, rigid rotation, symmetry number and spin. Calculated vibrations are r²SCAN+rVV10's harmonic ones, of the whole molecule and of the surface's light atoms that it engages. A small imaginary one counts as real, and any under 50 cm⁻¹ is raised to that. Estimated vibrations come from a rule of ours, which turns a gas's rigid motions into soft vibrations and is fitted to calculated ones, so their prefactors are only typical ones. On 919 calculated states, most of them outside that fit, it misses the free energy's thermal part by 12% on average (about 13-fold in a rate at 280 °C), and by far more with bulky ligands, so it's shifted to match a like calculated state where there is one. For a bulky precursor that is bonded or reacting on an insulator's layer, that shift instead comes from fits of ours to how tightly its structure is held, made on about 4,000 calculated states. With each face left out in turn, they miss those states' thermal part by 5% on average (about threefold in a rate at 250 °C). They're less sure in the most crowded states, and at a top that is no saddle. On a conductor's layer the same fits are used, and are less sure, since they were made on insulators. They're corrected there by half of their mean miss on the clean face, for that precursor or else for others. Every site is taken to cover 0.2 nm², to match the calculated one, to ignore its neighbours and to trap each molecule that strikes it while it's empty. Desorption follows from that by detailed balance. “At once” marks a constant over kT/h, about 10¹³ s⁻¹, where this theory fails and no spread is given. A reaction's rate is how fast an unreacted site is converted for good, if that were its only reaction. A product can fall back until its by-product leaves, or until a further step uses it up, which is assumed to take a second. Only the time that a site spends unreacted is counted, so a rate can exceed that step's. A layer's group that leaves as a molecule counts as lost only once it's in the gas. An H atom that splits off an arriving molecule on a metal is assumed not to return. The rate includes the wait for a molecule, so it can't exceed the collisions, and methods that all reach that limit may still differ on the barrier. Tunnelling, other conformers and a weakly bound molecule's free gliding are left out, so the spread isn't the whole error. These are single steps on an ideal face, and not rates of growth.", "celsius": [150, 250, 350], "pressures_Pa": {"precursor": 10, "inhibitor": 100, "co-reactant": 100}}, "surfaces": {"Rh(111)": {"is": "bare Rh(111)", "note": "In r²SCAN+rVV10 this slab is slightly lower with weak magnetic moments, which are probably an artefact of the functional.", "work_function_eV": {"r²SCAN+rVV10": 5.22}}, "HfO₂": {"is": "amorphous HfO₂ with 6.7 OH per nm²", "note": "This is one patch of 1.2 nm² of one glass, whose sites differ from each other and from other patches'.", "slab's_band_edges_from_the_vacuum_eV": {"r²SCAN+rVV10": {"highest_filled": -5.69, "lowest_empty": -1.4}, "HSE06-D3(BJ)": {"highest_filled": -6.39, "lowest_empty": -1.07}}}}, "precursor_on_the_clean_surfaces": {"Rh(111)": {"cell": "0.99 nm², 64 atoms before the gas, 3×3 k-points and 510 eV", "doubts": ["Some of these results are doubtful; see the notes after them."], "whole_molecule": {"held_by": "3 bonds between its Hf and the face's Rh and 3 bonds between its N and the face's Rh", "shortest_distances_Å": {"its Hf to the face's Rh": 2.77, "its N to the face's Rh": 2.17}, "its_most_stretched_bond": "Hf–N, by 5%", "bader_charge_of_the_bound_molecule_e": 0.26, "binding_energy_eV": {"r²SCAN+rVV10": -4.06, "rev-vdW-DF2": -3.28, "optB88-vdW": -3.33, "spread": "0.78 eV (19%)"}, "vibrations": "calculated", "desorption": {"log10_rate_constant_per_second": {"r²SCAN+rVV10": [-24.4, -15.2, -9.0], "rev-vdW-DF2": [-15.0, -7.6, -2.6], "optB88-vdW": [-15.6, -8.1, -3.0], "spread": [9.4, 7.6, 6.4]}}}, "fastest_reaction_by_r²SCAN+rVV10_at_250_C": {"equation": "Hf(NMe₂)₄ → C₈H₂₃HfN₄* + H*, by C–H scission", "doubts": ["Some of these results are doubtful; see the notes after them."], "sort": "scission of one of its C–H bonds", "lengths_at_its_top_Å": {"C–H, parting": 1.49}, "bader_charge_of_the_gas's_atoms_at_its_end_e": 0.0, "vibrations": "calculated", "notes_on_the_results": {"doubts": ["On its path the molecule comes near its periodic image, so the values include that contact."]}}, "other_reactions": [{"equation": "Hf(NMe₂)₄ → Hf(NMe₂)₃* + NMe₂*", "doubts": ["Some of these results are doubtful; see the notes after them."], "notes_on_the_results": {"doubts": ["At 250 °C its product mostly falls back.", "On its path the molecule comes near its periodic image, so the values include that contact."]}}], "notes_on_the_results": {"doubts": ["The bound molecule comes within 2.8 Å of its periodic image, so its energy includes that contact."]}}, "HfO₂": {"doubts": ["Some of these results are doubtful; see the notes after them."], "whole_molecule": {"held_by": "1 bond between its Hf and the face's O, 1 bond between its N and the face's Hf and 1 hydrogen bond between its N and the face's H", "shortest_distances_Å": {"its Hf to the face's O": 2.13, "its N to the face's Hf": 2.33, "its N to the face's H": 1.88}, "its_most_stretched_bond": "Hf–N, by 11%", "bader_charge_of_the_bound_molecule_e": 0.07, "binding_energy_eV": {"r²SCAN+rVV10": -2.19, "rev-vdW-DF2": -1.83, "optB88-vdW": -2.14, "HSE06-D3(BJ)": -2.18, "ωB97M-V": -2.24, "spread": "0.41 eV (19%)"}, "vibrations": "calculated", "desorption": {"log10_rate_constant_per_second": {"r²SCAN+rVV10": [-2.5, 2.2, 5.5], "rev-vdW-DF2": [1.7, 5.7, 8.3], "optB88-vdW": [-1.9, 2.7, 5.9], "HSE06-D3(BJ)": [-2.4, 2.3, 5.5], "ωB97M-V": [-3.2, 1.7, 5.0], "spread": [4.9, 4.0, 3.3]}}}, "fastest_reaction_by_r²SCAN+rVV10_at_250_C": {"equation": "O–H* + Hf(NMe₂)₄ → O–Hf(NMe₂)₃* + HNMe₂", "doubts": ["Some of these results are doubtful; see the notes after them."], "sort": "exchange of its NMe₂ with the face's O–H", "lengths_at_its_top_Å": {"O–H, parting": 1.1, "H–N, forming": 1.5, "Hf–O, forming": 2.56}, "desorption_barrier_of_the_by_product_eV": {"r²SCAN+rVV10": 1.08, "rev-vdW-DF2": 0.94, "optB88-vdW": 1.08, "HSE06-D3(BJ)": 0.92, "ωB97M-V": 1.17, "spread": "0.25 eV (23%)"}, "vibrations": "calculated and estimated", "notes_on_the_results": {"doubts": ["Another proposed path, which might be lower, came to nothing in DFT."]}}, "other_reactions": [{"equation": "Hf(NMe₂)₄ → HfC₈H₂₄N₄(H)*, with what it took from the face in brackets", "no_result": "DFT followed it, but its top, its product or its rate was unsound, so its values are left out. As calculated it wasn't clearly faster than those that are given, though it might be."}, {"equation": "Hf(NMe₂)₄ → Hf(NMe₂)₃* + NMe₂*", "no_result": "DFT followed it, but its top, its product or its rate was unsound, so its values are left out. As calculated it wasn't clearly faster than those that are given, though it might be."}], "notes_on_the_results": {"doubts": ["The face has rearranged under the bound molecule, in that 1 of its Hf–O bonds parted. The binding includes that, and no barrier to it was searched for."]}}}, "inhibitor_on_the_clean_surfaces": {"Rh(111)": {"cell": "0.99 nm², 64 atoms before the gas, 3×3 k-points and 510 eV", "whole_molecule": {"held_by": "1 bond between its N and the face's Rh", "shortest_distances_Å": {"its N to the face's Rh": 2.26}, "its_most_stretched_bond": "Si–N, by 5%", "bader_charge_of_the_bound_molecule_e": 0.11, "binding_energy_eV": {"r²SCAN+rVV10": -1.53, "rev-vdW-DF2": -1.17, "optB88-vdW": -1.26, "spread": "0.36 eV (24%)"}, "vibrations": "calculated", "desorption": {"log10_prefactor_per_second_at_250_C": 18.8, "log10_rate_constant_per_second": {"r²SCAN+rVV10": [1.1, 4.5, 6.8], "rev-vdW-DF2": [5.4, 8.0, 9.7], "optB88-vdW": [4.3, 7.1, 9.0], "spread": [4.3, 3.5, 2.9]}}}, "fastest_reaction_by_r²SCAN+rVV10_at_250_C": {"equation": "SiMe₃(NMe₂) → C₅H₁₄NSi* + H*, by C–H scission", "doubts": ["Some of these results are doubtful; see the notes after them."], "sort": "scission of one of its C–H bonds", "lengths_at_its_top_Å": {"C–H, parting": 1.45}, "bader_charge_of_the_gas's_atoms_at_its_end_e": -0.28, "reaction_energy_eV": {"r²SCAN+rVV10": -1.95, "rev-vdW-DF2": -1.5, "optB88-vdW": -1.5, "spread": "0.45 eV (23%)"}, "vibrations": "calculated and estimated", "log10_prefactor_per_second_at_250_C": 12.4, "notes_on_the_results": {"doubts": ["Its reaction energy is that of a lower form of the product, to which no way was calculated."]}}, "other_reactions": [{"equation": "SiMe₃(NMe₂) → SiMe₃* + NMe₂*", "doubts": ["Some of these results are doubtful; see the notes after them."], "r²SCAN+rVV10": {"reaction_energy_eV": -1.86}, "notes_on_the_results": {"doubts": ["Its top is a constrained structure, and no saddle.", "At 250 °C its product mostly falls back.", "On its path the molecule comes near its periodic image, so the values include that contact."]}}]}, "HfO₂": {"whole_molecule": {"held_by": "1 bond between its N and the face's Hf", "shortest_distances_Å": {"its N to the face's Hf": 2.73}, "its_most_stretched_bond": "Si–N, by 4%", "bader_charge_of_the_bound_molecule_e": 0.02, "binding_energy_eV": {"r²SCAN+rVV10": -1.17, "rev-vdW-DF2": -0.89, "optB88-vdW": -1.18, "HSE06-D3(BJ)": -1.27, "ωB97M-V": -1.31, "spread": "0.42 eV (36%)"}, "vibrations": "calculated", "desorption": {"log10_prefactor_per_second_at_250_C": 19.3, "log10_rate_constant_per_second": {"r²SCAN+rVV10": [6.9, 9.3, 10.9], "rev-vdW-DF2": [10.4, 12.1, "at once"], "optB88-vdW": [6.9, 9.3, 10.9], "HSE06-D3(BJ)": [5.8, 8.4, 10.1], "ωB97M-V": [5.3, 8.0, 9.8], "spread": [5.1, 4.1, null]}}}, "fastest_reaction_by_r²SCAN+rVV10_at_250_C": {"equation": "O–H* + SiMe₃(NMe₂) → O–SiMe₃* + HNMe₂", "sort": "exchange of its NMe₂ with the face's O–H", "lengths_at_its_top_Å": {"O–H, parting": 1.67, "H–N, forming": 1.04, "Si–O, forming": 1.85}, "reaction_energy_with_the_by_product_in_the_gas_eV": {"r²SCAN+rVV10": -0.96, "rev-vdW-DF2": -0.85, "optB88-vdW": -0.94, "HSE06-D3(BJ)": -1.02, "ωB97M-V": -0.95, "spread": "0.17 eV (18%)"}, "desorption_barrier_of_the_by_product_eV": {"r²SCAN+rVV10": 0.95, "rev-vdW-DF2": 0.84, "optB88-vdW": 1.01, "HSE06-D3(BJ)": 0.97, "ωB97M-V": 0.93, "spread": "0.17 eV (18%)"}, "vibrations": "calculated", "log10_prefactor_per_second_at_250_C": 11.8}, "other_reactions": [{"equation": "SiMe₃(NMe₂) → SiMe₃* + NMe₂*, with further changes of bonds", "doubts": ["Some of these results are doubtful; see the notes after them."], "r²SCAN+rVV10": {"reaction_energy_eV": -1.41}, "notes_on_the_results": {"doubts": ["Bonds other than its own changed too, and the energies include that.", "Its reaction energy is that of a lower form of the product, to which no way was calculated."]}}]}}, "inhibitor_layers": {"Rh(111)": {"form": "a layer of SiC₅H₁₄N from SiMe₃(NMe₂), held by C–Rh and N–Rh bonds (SiMe₃(NMe₂) → SiC₅H₁₄N* + ½ H₂)", "molecules_in_the_cell": 2, "molecules_per_nm2": 2.0, "height_Å": 5.4, "bonds_to_the_face": {"C–Rh": {"for_each_molecule": 1.0, "mean_Å": 2.08}, "N–Rh": {"for_each_molecule": 1.0, "mean_Å": 2.22}}, "share_of_the_face_hidden_from_above": 0.81, "widest_opening_from_above_Å": 3.1, "widest_opening_with_one_missing_Å": 4.9, "energy_of_adding_the_first_eV": {"r²SCAN+rVV10": -1.28, "rev-vdW-DF2": -0.99, "optB88-vdW": -1.05, "spread": "0.29 eV (23%)"}, "loss_by_heat": {"equation": "C₅H₁₄NSi* → CH₂* + C₄H₁₂NSi*", "doubts": ["Only the scission of one of each molecule's Si–C bonds was searched. Its other bonds may part far sooner.", "Some of these results are doubtful; see the notes after them."], "reaction_energy_eV": {"r²SCAN+rVV10": -0.42, "rev-vdW-DF2": -0.39, "optB88-vdW": -0.25, "spread": "0.17 eV (40%)"}, "vibrations": "calculated and estimated", "log10_rate_of_crossing_its_top_per_molecule_per_second": {"r²SCAN+rVV10": [10.1, 10.6, 11.0], "rev-vdW-DF2": [10.6, 11.0, 11.4], "optB88-vdW": [9.6, 10.3, 10.7], "spread": [1.0, 0.7, 0.7]}, "notes_on_the_results": {"doubts": ["By r²SCAN+rVV10 at 250 °C its product mostly falls back, so its rate of crossing is an upper limit on its decomposing by this path.", "In C₅H₁₄NSi* → CH₂* + C₄H₁₂NSi* nothing was followed to the gas. Its products lie where the path ended, which may be far above their lowest places. So the molecule may decompose nearly as fast as it crosses that top."]}}}, "HfO₂": {"height_Å": 3.5, "bonds_to_the_face": {"Si–O": {"for_each_molecule": 1.0, "mean_Å": 1.66}}, "share_of_the_face_hidden_from_above": 0.76, "widest_opening_from_above_Å": 3.5, "widest_opening_with_one_missing_Å": 5.1, "face's_protons_left_in_the_cell": {"O–H": 5}, "energy_of_adding_the_first_eV": {"r²SCAN+rVV10": -1.02, "rev-vdW-DF2": -0.89, "optB88-vdW": -1.01, "HSE06-D3(BJ)": -1.08, "ωB97M-V": -1.03, "spread": "0.19 eV (19%)"}, "loss_by_heat": {"equation": "C₃H₉OSi* + H* → C₃H₁₀OSi", "note": "In r²SCAN+rVV10 its top is crossed far faster than this, and the rate is set by the escape of what leaves.", "reaction_energy_with_the_by_product_adsorbed_eV": {"r²SCAN+rVV10": 0.79, "rev-vdW-DF2": 0.72, "optB88-vdW": 0.72, "HSE06-D3(BJ)": 0.78, "ωB97M-V": 0.82, "spread": "0.10 eV (13%)"}, "reaction_energy_with_the_by_product_in_the_gas_eV": {"r²SCAN+rVV10": 2.28, "rev-vdW-DF2": 2.02, "optB88-vdW": 2.25, "HSE06-D3(BJ)": 2.31, "ωB97M-V": 2.36, "spread": "0.34 eV (15%)"}, "vibrations": "calculated", "log10_rate_per_molecule_per_second": {"r²SCAN+rVV10": [-7.8, -2.8, 0.5], "rev-vdW-DF2": [-4.7, -0.3, 2.6], "optB88-vdW": [-7.4, 0.8], "HSE06-D3(BJ)": [-8.2, -3.1, 0.3], "ωB97M-V": [-8.7, -3.6, -0.1]}}, "loss_by_H₂O": {"equation": "C₃H₉OSi* + H₂O → C₃H₁₀OSi + OH*", "reaction_energy_with_the_by_product_in_the_gas_eV": {"r²SCAN+rVV10": 0.47, "rev-vdW-DF2": 0.45, "optB88-vdW": 0.6, "HSE06-D3(BJ)": 0.62, "ωB97M-V": 0.55, "spread": "0.17 eV (36%)"}, "vibrations": "calculated", "log10_rate_per_molecule_per_second": {"r²SCAN+rVV10": [0.6, 1.0, 1.1], "rev-vdW-DF2": [0.1, 0.3, 0.5], "optB88-vdW": [0.1, 0.5, 0.7], "HSE06-D3(BJ)": [-0.7, -0.3, 0.0], "ωB97M-V": [-0.4, 0.3, 0.5], "spread": [1.3, 1.3, 1.1]}}}}, "precursor_on_a_full_layer": {"Rh(111)": {"note": "These take the layer as given, though r²SCAN+rVV10 doesn't show it to stay at 150 or 250 or 350 °C.", "cell": "0.99 nm², with 106 atoms in the slab and its layer, 2×2 k-points and a cutoff of 510 eV", "whole_molecule": {"held_by": "no bond or hydrogen bond, going by distances", "shortest_distances_Å": {"its H to the face's Rh": 2.97}, "height_of_its_Hf_above_the_undisturbed_layer's_highest_heavy_atom_Å": 1.5, "bader_charge_of_the_bound_molecule_e": -0.02, "binding_energy_eV": {"r²SCAN+rVV10": -1.02, "rev-vdW-DF2": -0.86, "optB88-vdW": -1.26, "spread": "0.40 eV (39%)"}, "vibrations": "estimated", "desorption": {"log10_prefactor_per_second_at_250_C": 19.1, "log10_rate_constant_per_second": {"r²SCAN+rVV10": [8.2, 10.3, 11.7], "rev-vdW-DF2": [10.1, 11.9, 13.0], "optB88-vdW": [5.4, 8.0, 9.8], "spread": [4.7, 3.9, 3.2]}}}, "fastest_reaction_by_r²SCAN+rVV10_at_250_C": {"equation": "Hf(NMe₂)₄ → C₈H₂₃HfN₄* + H*, by C–H scission", "doubts": ["Some of these results are doubtful; see the notes after them."], "sort": "scission of one of its C–H bonds", "lengths_at_its_top_Å": {"C–H, parting": 1.6}, "reaction_energy_eV": {"r²SCAN+rVV10": -0.71, "rev-vdW-DF2": -0.37, "optB88-vdW": -0.72, "spread": "0.35 eV (49%)"}, "vibrations": "estimated", "log10_prefactor_per_second_at_250_C": 11.0, "notes_on_the_results": {"doubts": ["By r²SCAN+rVV10 at 250 °C its H could return within a second, so its rate holds only if that H is carried off."]}}}, "HfO₂": {"note": "These take the layer as given, though r²SCAN+rVV10 doesn't show it to stay at 350 °C.", "not_searched": ["The clean face's reaction Hf(NMe₂)₄ → Hf(NMe₂)₃* + NMe₂* wasn't searched here."], "whole_molecule": {"held_by": "no bond or hydrogen bond, going by distances", "shortest_distances_Å": {"its N to an inhibitor's H": 2.48}, "height_of_its_Hf_above_the_undisturbed_layer's_highest_heavy_atom_Å": 0.6, "bader_charge_of_the_bound_molecule_e": 0.01, "binding_energy_eV": {"r²SCAN+rVV10": -0.94, "rev-vdW-DF2": -0.76, "optB88-vdW": -1.22, "HSE06-D3(BJ)": -1.06, "ωB97M-V": -1.1, "spread": "0.46 eV (49%)"}, "vibrations": "estimated", "desorption": {"log10_prefactor_per_second_at_250_C": 19.1, "log10_rate_constant_per_second": {"r²SCAN+rVV10": [9.2, 11.1, 12.4], "rev-vdW-DF2": [11.4, 12.9, "at once"], "optB88-vdW": [5.9, 8.5, 10.1], "HSE06-D3(BJ)": [7.8, 10.0, 11.4], "ωB97M-V": [7.3, 9.6, 11.1], "spread": [5.5, 4.4, null]}}}, "fastest_reaction_by_r²SCAN+rVV10_at_250_C": {"equation": "Hf(NMe₂)₄ → HfC₈H₂₄N₄(H)*, with what it took from the face in brackets", "doubts": ["Some of these results are doubtful; see the notes after them."], "sort": "a reaction in which the face's O–H bond parts", "lengths_at_its_top_Å": {"O–H, parting": 1.2, "N–H, forming": 1.34}, "reaction_energy_eV": {"r²SCAN+rVV10": -0.79, "rev-vdW-DF2": -0.58, "optB88-vdW": -1.09, "HSE06-D3(BJ)": -0.82, "ωB97M-V": -0.91, "spread": "0.51 eV (65%)"}, "vibrations": "calculated and estimated", "log10_prefactor_per_second_at_250_C": 10.8, "notes_on_the_results": {"doubts": ["By r²SCAN+rVV10 at 250 °C its product mostly falls back, so its rate rests on the assumed further step, and would be higher if that is quicker.", "Its product has a HfC₈H₂₅N₄ with no bond to the face or the layer. Whether that would stay wasn't calculated."]}}, "other_reactions": [{"equation": "O–H* + Hf(NMe₂)₄ → O–Hf(NMe₂)₃* + HNMe₂", "doubts": ["Some of these results are doubtful; see the notes after them."], "notes_on_the_results": {"doubts": ["The search drew one of the face's own O atoms 2.1 Å up in the products, and the energies include that. No barrier to that was calculated.", "Other bonds changed too, or an inhibitor was pushed up, and the energies include that."]}}, {"equation": "O–[C₃H₉Si]* + Hf(NMe₂)₄ → O–Hf(NMe₂)₃* + [C₃H₉Si]NMe₂, where the inhibitor's group is in square brackets", "doubts": ["Some of these results are doubtful; see the notes after them."], "notes_on_the_results": {"doubts": ["Its saddle wasn't followed down to the reactants and the products.", "Other bonds changed too, or an inhibitor was pushed up, and the energies include that."]}}]}}, "precursor_on_a_layer_with_one_molecule_missing": {"Rh(111)": {"note": "These take the layer as given, though r²SCAN+rVV10 doesn't show it to stay at 150 or 250 or 350 °C.", "cell": "0.99 nm², with 85 atoms in the slab and its layer, 2×2 k-points and a cutoff of 510 eV", "not_searched": ["No further reaction was searched, since in the learned potential the precursor reacts freely with the face itself."], "whole_molecule": {"held_by": "no bond or hydrogen bond, going by distances", "shortest_distances_Å": {"its H to the face's Rh": 2.08}, "height_of_its_Hf_above_the_undisturbed_layer's_highest_heavy_atom_Å": 0.3, "bader_charge_of_the_bound_molecule_e": 0.05, "binding_energy_eV": {"r²SCAN+rVV10": -1.27, "rev-vdW-DF2": -1.01, "optB88-vdW": -1.34, "spread": "0.33 eV (26%)"}, "vibrations": "estimated", "desorption": {"log10_prefactor_per_second_at_250_C": 19.1, "log10_rate_constant_per_second": {"r²SCAN+rVV10": [5.3, 8.0, 9.8], "rev-vdW-DF2": [8.4, 10.5, 11.8], "optB88-vdW": [4.5, 7.3, 9.2], "spread": [3.9, 3.2, 2.6]}}}, "fastest_reaction_by_r²SCAN+rVV10_at_250_C": {"equation": "Hf(NMe₂)₄ → C₈H₂₃HfN₄* + H*, by C–H scission", "doubts": ["Some of these results are doubtful; see the notes after them."], "sort": "scission of one of its C–H bonds", "lengths_at_its_top_Å": {"C–H, parting": 1.51}, "reaction_energy_eV": {"r²SCAN+rVV10": -1.57, "rev-vdW-DF2": -1.25, "optB88-vdW": -1.51, "spread": "0.32 eV (20%)"}, "vibrations": "estimated", "log10_prefactor_per_second_at_250_C": 12.2, "notes_on_the_results": {"doubts": ["By r²SCAN+rVV10 at 250 °C its H could return within a second, so its rate holds only if that H is carried off."]}}}, "HfO₂": {"note": "These take the layer as given, though r²SCAN+rVV10 doesn't show it to stay at 350 °C.", "not_searched": ["The clean face's reaction Hf(NMe₂)₄ → Hf(NMe₂)₃* + NMe₂* wasn't searched here."], "whole_molecule": {"held_by": "no bond or hydrogen bond, going by distances", "shortest_distances_Å": {"its H to the face's Hf": 2.69}, "height_of_its_Hf_above_the_undisturbed_layer's_highest_heavy_atom_Å": 0.2, "bader_charge_of_the_bound_molecule_e": 0.01, "binding_energy_eV": {"r²SCAN+rVV10": -1.04, "rev-vdW-DF2": -0.9, "optB88-vdW": -1.33, "HSE06-D3(BJ)": -1.25, "ωB97M-V": -1.15, "spread": "0.43 eV (41%)"}, "vibrations": "estimated", "desorption": {"log10_prefactor_per_second_at_250_C": 19.1, "log10_rate_constant_per_second": {"r²SCAN+rVV10": [8.1, 10.2, 11.6], "rev-vdW-DF2": [9.7, 11.5, 12.7], "optB88-vdW": [4.6, 7.4, 9.3], "HSE06-D3(BJ)": [5.6, 8.2, 9.9], "ωB97M-V": [6.8, 9.1, 10.7], "spread": [5.1, 4.1, 3.4]}}}, "other_reactions": [{"doubts": ["Its top is a structure with a sum of its reacting bonds' lengths held where, in DFT's own scan along that, the force on its spring changed sign.", "Some of these results are doubtful; see the notes after them."], "notes_on_the_results": {"doubts": ["Its top is a constrained structure, and no saddle.", "Other bonds changed too, or an inhibitor was pushed up, and the energies include that."]}}]}}, "comparison": {"about": "These are calculated steps on ideal slabs, and no forecast of whether or where a film grows, even where the methods agree. A rule that we built on such steps called 22 of 50 published cases of selective deposition rightly (44%), where always saying “no selectivity” gets 25. What follows comes from the same states as the rates above. The precursor's uptake is how often an empty site gains it for at least a second. Where the bound molecule stays that long, every collision is assumed to count, less any that a calculated saddle before that state turns back. Otherwise it's the collisions times the chance of its likeliest reaction that leaves its central atom there. It has a range where a product can fall back or carry that atom off, or where the whole molecule, if it ignored its neighbours, would fill most sites but leaves within a second, as the further step that uses that state up takes a second or no time. Where r²SCAN+rVV10 has a by-product leave within that second, its calculated exit is the further step, and gives no range. By our own criterion the inhibitor stays where a lone molecule takes the layer's form within 100 s at 100 Pa, and then can't return to the gas within a second. A form that loses an H to a metal, or an acidic one to a bare metallic nitride's N or a metal's adsorbed O (whose hop to the metal is assumed), stays instead unless it's over 0.2 eV uphill in free energy, with that H adsorbed or gone as H₂ at 0.1 Pa, and always where we lack the H's energy. The layer is then taken to be complete, unless heat removes one of its molecules, or takes one over the top of a scission on a metal (other than a β hydrogen's), within a second, which may only thin it, and the precursor then has no rate. Nor has it where a form that wouldn't last crosses such a top, or loses one of two fragments other than H, sooner than it returns to the gas. Otherwise, where no form stays the surface is taken to be clean, though a few molecules may still break there, and where only another form does, whose layer wasn't calculated, the precursor has no rate. A layer is full by our own cut-off on what a further molecule gains, and a missing molecule's site is as it was before the inhibitor came. Further bonds, cross-links and reactions of a molecule's leftover ligands are left out, and only a few sorts of loss were searched. A form that has given off a by-product is assumed not to return, though on a hydroxylated oxide it might, by taking a neighbouring OH's proton.", "the_inhibitor's_fate": {"Rh(111)": {"note": "These leave out a possible way of decomposing, which wasn't searched.", "r²SCAN+rVV10": ["thins or decomposes", "thins or decomposes", "thins or decomposes"], "rev-vdW-DF2": ["thins or decomposes", "thins or decomposes", "thins or decomposes"], "optB88-vdW": ["thins or decomposes", "thins or decomposes", "thins or decomposes"]}, "HfO₂": {"r²SCAN+rVV10": ["stays", "stays", "thins or decomposes"], "rev-vdW-DF2": ["stays", "stays", "thins or decomposes"], "optB88-vdW": ["stays", "stays", "thins or decomposes"], "HSE06-D3(BJ)": ["stays", "stays", "thins or decomposes"], "ωB97M-V": ["stays", "stays", "stays"]}}, "log10_of_the_precursor's_uptake_on_Rh(111)_over_that_on_HfO₂": {"without the inhibitor": {"r²SCAN+rVV10": [0.0, 0.0, 0.0], "rev-vdW-DF2": [0.0, 0.0, 0.2], "optB88-vdW": [0.0, 0.0, 0.0], "spread": [0.0, 0.0, 0.2]}}, "at_250_C": {"the inhibitor": "By r²SCAN+rVV10, on Rh(111) the inhibitor thins or decomposes, and on HfO₂ it stays. On Rh(111) heat breaks up a better-held molecule of the layer in very roughly 10^-11 s (C₅H₁₄NSi* → CH₂* + C₄H₁₂NSi*, -0.4 eV), though its fragments may rejoin. What that leaves can differ from the calculated gap. On HfO₂ heat removes a better-held molecule of the layer in about 10^3 s (C₃H₉OSi* + H* → C₃H₁₀OSi, +2.3 eV). What that leaves can differ from the calculated gap. On HfO₂ H₂O removes a better-held molecule of the layer in about 10^-1 s (C₃H₉OSi* + H₂O → C₃H₁₀OSi + OH*, +0.5 eV). What that leaves can differ from the calculated gap. On HfO₂ one more molecule would still lower the free energy, by about 0.8 eV, so a real layer is probably denser, and may block better. The film's own surface is like HfO₂, so in this model further doses of the inhibitor would fare on the film as they do there.", "without the inhibitor": "By r²SCAN+rVV10, on Rh(111) the precursor binds by 4.1 eV and stays, and is assumed to be taken up at every collision, which is an upper limit, as any barrier on its way in is left out. On HfO₂ the precursor is taken up by reacting (O–H* + Hf(NMe₂)₄ → O–Hf(NMe₂)₃* + HNMe₂), at about 10^4 s⁻¹. Its calculated uptake is within tenfold on the two by all 3 methods. It's over 1 s⁻¹ on both by all 3 methods."}}, "run_times": {"about": "Measured hours of all the calculations that this pair draws on, most of which other records share. A card is a GPU.", "programs": ["dft", "dft", "PET-MAD-S 1.6.0", "simple-dftd3 1.7"], "r²SCAN+rVV10": {"core_hours": 2500.1}, "rev-vdW-DF2": {"core_hours": 77.49}, "optB88-vdW": {"core_hours": 95.99}, "HSE06-D3(BJ)": {"core_hours": 12.44, "card_hours": 0.41}, "ωB97M-V": {"core_hours": 35.39, "card_hours": 0.89}, "searches, and other runs": {"core_hours": 621.27, "card_hours": 0.32}}}